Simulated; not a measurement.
{"formula": "CoNiAs2", "space_group": "P-3m1", "property": "magnetic ground state among collinear orders", "method": {"name": "r²SCAN", "program": "dft", "known_error": "On metals of V to Ni other than oxides and halides in our tests, it told rightly whether a magnet has a net moment or is an antiferromagnet in 82 of 96, made strong magnets' net moments 14% too large on average, and gave moments to 13 of 22 that have no magnetic order. Its competing phases and elements may have used any of our builds. Put on one zero, their energies agreed within 0.13 meV per atom in nine of ten, but about one magnetic run in fifty ended in another state."}, "notes": ["The moments are spins alone, and a site's is that within a sphere whose radius is about 0.4 of its atom's shortest bond.", "r²SCAN puts the magnetic metals Cr, Fe and Co too low in energy beside many of their compounds, so one that has been made can seem unstable, most of all where that element is among its competing phases.", "Plain r²SCAN's moments in the antiferromagnetic metals that we tested were about right where the measured ones are large, but 1 to 2 μB too high where those are about 2 μB or less. Plain r²SCAN also gives moments, small or large, to many metals that have no magnetic order."], "caution": "Some of these results are doubtful; see the notes after them.", "values": {"magnetic_order": "antiferromagnetic", "kind_of_order_is_decided_in_this_method": false, "net_moment_μB_per_formula_unit": 0.0, "site_moments_μB": {"Co": [0.39, -0.39]}, "list_of_orders": [{"order": "the ground state's order (spins opposed in 2/3 of the Co–Co pairs at 3.57 Å)", "energy_meV_per_magnetic_atom": -2.0}, {"order": "parallel spins (0.1 μB on Co)", "energy_meV_per_magnetic_atom": 0}]}, "structure": {"cell": {"a": 3.571, "c": 4.99}, "sites": [["Co", "1a", 0, 0, 0], ["Ni", "1b", 0, 0, 0.5], ["As", "2d", "1/3", "2/3", 0.2415]], "relaxed_in": "r²SCAN", "starting_structure": "a calculated one from the Materials Project"}, "ground_state": {"method": "r²SCAN", "program": "dft", "energy_above_hull_meV_per_atom": 43}, "notes_on_the_results": {"notes": ["By their coarse meshes of k-points, the list's energies can be several meV off.", "The magnetic order is undecided, since the lowest states are too close to rank with confidence. The values are for one of them. Spins are opposed in 2/3 of the Co–Co pairs at 3.57 Å and in none at 4.99 Å. The spins form alternating (100) layers, 3.1 Å apart. DFT often gives a metal weak moments that the real one lacks, so this one's may not be real.", "This is the lowest state found from six collinear starts. The list's distances and energies, per Co, are from rougher runs with fewer k-points, on the structure relaxed from parallel spins. With the two compared states relaxed and with the full k-points, this state lies 3.3 meV per Co below the state without moments."]}}